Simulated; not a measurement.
{"formula": "Sc6Rh2In", "space_group": "Immm", "property": "orbital make-up of the electronic states", "method": {"name": "r²SCAN, with Löwdin's projections of the states", "program": "our DFT code", "known_error": "In our tests on 61 crystals, our DFT code and VASP agreed within 0.05 eV on a centre and 1 point on a share nine times in ten, but another choice of orbitals often changes a share by 10 to 60% of itself, and typically moves a centre by 0.1 eV, or by 0.3 for an early metal's d and 0.7 for a metal's p."}, "notes": ["Our DFT code projects the states on free atoms' orbitals, made orthogonal by Löwdin's method, and our own script averages over energy, so counts and shares are approximate.", "A shell's centre is the mean energy of the middle 80% of its filled states, over all its element's atoms, and its marks are the means around their 10% and 90% points. Its count includes its share of the bonds, so a formally empty shell has one too.", "Energies are from the Fermi level, and states are counted down to −12 eV, or −17 for Sc 3d, In 5s and In 5p. A shell may have gaps between its marks, so its centre is a mean and needn't be a level. Weight in a distant band can pull a mark far out, and the centre too.", "Densities of states are of both spins, and are converged to about 5%, except beside narrow peaks and in dips. Those at the Fermi level are averaged over about 0.1 eV, so beside a steep edge they take in its tail.", "The rest of the states lies in shells that aren't named, such as most elements' outer s, or in no orbital, as between the atoms. Most metals' empty p shells aren't projected on, so their neighbours' counts and shares take in part of that weight.", "The d shell of Sc is wide enough to take in part of the neighbours' states, so its weight in the filled states and at the Fermi level can be too high.", "These states are calculated without spin–orbit coupling, which would split In 5p."], "caution": "The crystal's structure or ground state is in some doubt; see the notes after the results.", "structure": {"cell": {"a": 8.823, "b": 8.97, "c": 9.694}, "sites": [["Sc", "8l", 0, 0.2928, 0.2381], ["Sc", "8m", 0.1983, 0, 0.1725], ["Sc", "8n", 0.289, 0.3139, 0], ["Rh", "4g", 0, 0.1631, 0], ["Rh", "4i", 0, 0, 0.3638], ["In", "2b", 0, 0.5, 0.5], ["In", "2d", 0.5, 0, 0.5]], "relaxed_in": "r²SCAN", "starting_structure": "a calculated one from the Alexandria database"}, "values": {"filled_shells": {"Sc 3d": {"electrons_per_atom": 1.8, "centre_eV": -1.57, "lower_mark_eV": -3.6, "upper_mark_eV": -0.2}, "Rh 4d": {"electrons_per_atom": 8.4, "centre_eV": -2.96, "lower_mark_eV": -3.8, "upper_mark_eV": -1.8}, "In 5s": {"electrons_per_atom": 1.3, "centre_eV": -5.94, "lower_mark_eV": -6.9, "upper_mark_eV": -2.9}, "In 5p": {"electrons_per_atom": 2.9, "centre_eV": -2.01, "lower_mark_eV": -4.0, "upper_mark_eV": -0.6}}, "states_at_the_fermi_level_per_eV_per_atom": 1.01, "mean_states_per_eV_per_atom_in_ranges_from_the_fermi_level": {"−1.5 to 0 eV": 0.72, "−0.3 to 0 eV": 0.87, "0 to 0.3 eV": 0.82, "0 to 1.5 eV": 1.21}, "shares_at_the_fermi_level_percent": {"Sc 3d": 75, "Rh 4d": 5, "In 5p": 3, "the rest": 17}, "states_at_the_fermi_level_per_eV_per_atom_of_its_element": {"Sc 3d": 1.13, "Rh 4d": 0.21, "In 5s": 0.024, "In 5p": 0.3}}, "ground_state": {"method": "r²SCAN", "program": "our DFT code", "energy_above_hull_meV_per_atom": 29, "magnetic_order": "ferromagnetic", "kind_of_order_is_decided_in_this_method": false}, "notes_on_the_results": {"notes": ["Within 1.5 eV of the Fermi level the density of states, per eV and atom and averaged over about 0.1 eV, is highest (2.07) at +1.10 eV. Within 1.5 eV of the Fermi level it is lowest (0.40) at −1.30 eV.", "The remaining notes are on the crystal's structure and ground state.", "DFT often gives a metal weak moments that the real one lacks, so this one's may not be real."]}, "run_times": {"this_property": ["Our DFT code, r²SCAN single point with density of states (18 atoms, 6×6×6 k-mesh, 11×11×11 k-mesh for the density of states, spin-polarised): 3.8 min on 16 vCPUs (AMD EPYC)."]}}